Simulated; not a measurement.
{"formula": "PtAl", "space_group": "C2/m", "property": "optical response and colour of a metal", "method": {"name": "r²SCAN", "program": "dft", "known_error": "In our tests on 21 metals, its reflectance near 633 nm missed the measured one by 4 percentage points in the median, but by 19 to 28 in copper, TiN and AuAl₂, and in an earlier test by 38 in VN."}, "notes": ["The spectrum is that of independent particles, without local fields or spin–orbit coupling. The free electrons' damping isn't calculated, but taken as 0.1 eV. The transitions between bands are smeared by 0.1 eV, and their lifetimes, which would smooth peaks and dips, are left out.", "A reflectance is a flat surface's at normal incidence, and the colour is that of its mirror reflection in daylight. They and ε are means over polarisations. The film is free-standing and has that mean ε, and the sunlight is AM1.5G. The sphere is far smaller than the wavelength, and a value for a range is a mean over photon energy.", "The lowest plasmon is taken as the first energy at which ε₁ rises through zero with an ε₂ under 2, or under 5 if that zero is sharp. The strongest peak of energy loss can lie far higher. Over 8 eV ε₁ often grazes zero, so the plasmon can be many eV wide, and another zero could have counted. Its energy hasn't been tested against measurement."], "values": {"unscreened_plasma_energy_of_free_electrons_eV": 4.99, "least_unscreened_plasma_energy_over_polarisations_eV": 3.1, "polarisation_of_plasmon_and_onset": "in the direction in which the crystal conducts best", "lowest_plasmon_eV": 21.0, "interband_onset_eV": null, "reflectance_percent": {"450 nm": 48, "550 nm": 50, "633 nm": 48, "650 nm": 48}, "permittivity_at_633_nm": {"ε1": 8.7, "ε2": 16}, "interband_ε2": {"0.5 eV": 21, "0.75 eV": 20, "1 eV": 15, "1.25 eV": 13, "1.5 eV": 16, "2 eV": 16, "3 eV": 14, "5 eV": 9.4}, "colour_CIELAB": {"L*": 76, "a*": -3, "b*": 2, "C*": 3}, "sunlight_absorbed_by_an_opaque_piece_percent": 47, "daylight_through_a_10_nm_film_percent": 23, "width_of_hyperbolic_range_eV": 0.3, "absorption_of_a_small_sphere_in_water_um2_per_um3": {"400 to 700 nm": 14, "700 to 1350 nm": 5.9}, "mean_interband_ε2_from_800_to_2500_nm": 17}, "structure": {"cell": {"a": 8.997, "b": 3.188, "c": 4.242, "beta": 106.14}, "sites": [["Pt", "4i", 0.1171, 0, 0.3058], ["Al", "4i", 0.3808, 0, 0.1834]], "relaxed_in": "r²SCAN", "starting_structure": "a calculated one from the Alexandria database"}, "ground_state": {"method": "r²SCAN", "program": "dft", "energy_above_hull_meV_per_atom": 76, "magnetic_order": "none"}, "notes_on_the_results": {"notes": ["The free electrons' plasma energy is 4.99 eV (6.2 along b, 5.1 at 9° from c and 3.1 nearly perpendicular to the bc plane). The plasmon is given for light polarised in the direction in which the crystal conducts best. That polarisation's ε₁ first rises through zero at 2.01 eV, but with an ε₂ of 12 that is too damped to count as a plasmon. The lowest zero that is sharp, or has little loss, is the plasmon at 21.00 eV.", "Up to 8 eV, the mean ε₂ of the transitions between bands has local peaks of 23 at 0.6 eV and 22 at 2.2 eV. For light polarised in the direction in which the crystal conducts best, the ε₂ of the transitions between bands is already over 1 at 0.3 eV, the lowest energy that is looked at, so no onset is given. A clear window, in which it stays under 1 just above the plasmon, is looked for only where the plasmon lies under 5 eV.", "At 633 nm, by axis, ε is −0.60 + 12i along b, 5.6 + 18i nearly perpendicular to the ab plane and 21 + 18i at 8° from a. Depending on the polarisation, the reflectance runs from 46 to 49%, a contrast of 3 points.", "The absorption of a small sphere of it in water has no strong, clear peak between 0.5 and 5 eV, but rises to 48 μm² per μm³ by 5 eV. The sphere's plasmon needs ε₁ near −3.5 and a small ε₂.", "From 0.77 eV to 1.07 eV the crystal is hyperbolic: ε₁ is negative for one polarisation and positive for another, and in both larger in size than ε₂. The loss matters least at 0.80 eV, where ε is −40 + 31i along b and 9.8 + 7.7i nearly perpendicular to the bc plane. Its lower end is set by the positive ε₁, and just beyond it ε is 8.0 + 8.1i nearly perpendicular to the bc plane. Its upper end is set by the negative ε₁, and just beyond it ε is −21 + 21i along b.", "The remaining notes are on the crystal's structure and ground state.", "The crystal lies 76 meV per atom above another structure of this formula, one from the Materials Project in space group P2_13."]}, "run_times": {"this_property": ["r²SCAN single point with independent-particle optics (4 atoms, 1,024 k-points, 51 bands, k·p interpolation between the k-points): 80 s on 4 vCPUs (Intel Xeon)."]}}